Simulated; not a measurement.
{"formula": "HfIr4Zn2Sn", "space_group": "P4/mmm", "property": "relaxed structure and formation energy", "method": {"name": "r²SCAN", "program": "our DFT code", "known_error": "On alloys and other crystals with few anions or none in our tests, it missed measured formation enthalpies by 0.05 eV per atom and volumes by 1.5% on average. Its competing phases and elements may have used any of our builds. Put on one zero, their energies agreed within 0.13 meV per atom in nine of ten, but about one magnetic run in fifty ended in another state."}, "notes": ["A learned potential took the relaxation's first steps, and DFT finished it. No distortion of lower symmetry was looked for, except any that an order of spins or orbitals brings, so the crystal may be unstable against one.", "The values with spin–orbit coupling rest on a further run, with no atom moved. All the others leave it out. In our tests on six compounds, our DFT code and VASP differed by 0.01 eV per atom on average in the coupling's effect on the formation energy.", "The hull is built from a list of measured and predicted phases of these elements, in the same method. Most of those were relaxed by a learned potential and then loosely by DFT, which in a few left the potential's cell as it was.", "In our tests the cohesive energies of 22 transition metals missed by 0.4 eV per atom on average, and a compound carries its elements' errors in proportion.", "The states at the Fermi level are averaged over about 0.1 eV.", "A label such as Zn1 counts that element's sites, in the structure's order.", "Our list of phases has no other structure of this formula, so none was compared.", "r²SCAN puts grey tin, the reference for Sn, about 0.1 eV per atom too far below white tin, the metal (against the real difference in Mehl et al., arXiv:2010.07168). So a metal's formation energy can be about 0.1 eV too high for each Sn atom, as our fit to measured intermetallics also finds, with a wide scatter. That changes its energy above the hull only where elemental Sn is a competing phase."], "values": {"formation_energy_eV_per_atom": -0.516, "energy_above_hull_meV_per_atom": 55, "cohesive_energy_eV_per_atom": 5.65, "band_gap_eV": 0.0, "states_at_fermi_level_per_eV_per_atom": 0.25, "unenhanced_sommerfeld_coefficient_mJ_per_K2_per_mol_of_atoms": 0.59, "density_g_per_cm3": 16.21, "volume_Å3_per_atom": 15.32, "magnetic_order": "none", "formation_energy_with_spin_orbit_eV_per_atom": -0.494, "band_gap_with_spin_orbit_eV": 0.0, "states_at_fermi_level_with_spin_orbit_per_eV_per_atom": 0.24, "dimensions_of_bonding": 3, "is_polar": false, "nearest_neighbours_Å": {"Ir–Sn": 2.7, "Ir–Zn": 2.7, "Hf–Ir": 2.74}, "neighbours": {"Hf": "8 Ir at 2.74 Å and 4 Zn at 3.00 Å", "Ir": "4 Zn (2 at 2.70 and 2 at 2.74 Å), 2 Sn at 2.70 Å, 2 Hf at 2.74 Å and 4 Ir at 3.00 Å", "Zn1": "8 Ir at 2.70 Å and 4 Sn at 3.00 Å", "Zn2": "8 Ir at 2.74 Å and 4 Hf at 3.00 Å", "Sn": "8 Ir at 2.70 Å and 4 Zn at 3.00 Å"}, "lowest_mixture_of_other_formulas": [{"formula": "Ir4Zn9", "space_group": "I4/mmm", "share_of_atoms": 0.361, "formation_energy_eV_per_atom": -0.305, "structure_is_from": "our own calculations"}, {"formula": "Hf2Ir5Sn", "space_group": "Pbam", "share_of_atoms": 0.259, "formation_energy_eV_per_atom": -0.828, "structure_is_by_analogy": true}, {"formula": "HfIr3", "space_group": "Pm-3m", "share_of_atoms": 0.241, "formation_energy_eV_per_atom": -0.848, "structure_is_from": "the Materials Project"}, {"formula": "IrSn2", "space_group": "Fm-3m", "share_of_atoms": 0.139, "formation_energy_eV_per_atom": -0.298, "structure_is_from": "the Materials Project"}], "energy_above_that_mixture_meV_per_atom": 55}, "structure": {"cell": {"a": 4.241, "c": 6.815}, "sites": [["Hf", "1a", 0, 0, 0], ["Ir", "4i", 0, 0.5, 0.2536], ["Zn", "1b", 0, 0, 0.5], ["Zn", "1c", 0.5, 0.5, 0], ["Sn", "1d", 0.5, 0.5, 0.5]], "relaxed_in": "r²SCAN", "before_relaxation": {"source": "a calculated one from the Open Quantum Materials Database", "space_group": "P4/mmm", "cell": {"a": 4.289, "c": 6.81}, "sites": [["Hf", "1a", 0, 0, 0], ["Ir", "4i", 0, 0.5, 0.2536], ["Zn", "1b", 0, 0, 0.5], ["Zn", "1c", 0.5, 0.5, 0], ["Sn", "1d", 0.5, 0.5, 0.5]]}}, "notes_on_the_results": {"notes": ["The formation energy is relative to hcp Hf, fcc Ir, hcp Zn and grey Sn.", "No lower state came from starting with parallel spins.", "Its electrons could fill whole bands, but these overlap the next by at least 1.34 eV."]}, "run_times": {"relaxation_and_ground_state": ["The learned potential PET-MAD, first guess at the structure, which DFT may not use (8 atoms): 15 s on 4 vCPUs (AMD EPYC).", "Our DFT code, r²SCAN single point, 5 runs (8 atoms): from 6 s (72 k-points, spin-polarised) to 15 s (720 k-points) on 4 vCPUs (AMD EPYC), summing to 54 s.", "Our DFT code, r²SCAN relaxation (8 atoms, 294 k-points, 9 steps): 27 s on 4 vCPUs (AMD EPYC).", "Our DFT code, r²SCAN relaxation (8 atoms, 720 k-points, 5 steps): 12 s on 16 vCPUs (AMD EPYC).", "Our DFT code, r²SCAN single point with band energies (8 atoms, 384 k-points, bands at 186 k-points): 23 s on 4 vCPUs (AMD EPYC).", "Our DFT code, r²SCAN single point with density of states (8 atoms, 245 k-points, 1,960-point k-mesh for the density of states): 17 s on 4 vCPUs (AMD EPYC).", "Our DFT code, r²SCAN+SOC single point with density of states (8 atoms, 245 k-points, 1,960-point k-mesh for the density of states): 23 s on 16 vCPUs (AMD EPYC).", "Together these used 18 vCPU-minutes."]}}